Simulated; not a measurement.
{"formula": "Hf2Se3S", "space_group": "Pmn2_1", "property": "phonon spectrum", "method": {"name": "harmonic phonons by finite displacements in r²SCAN+rVV10", "program": "The DFT code for the forces and phonopy 4.13 for the interpolation, with our own scripts for the force constants and sums", "known_error": "In our tests of r²SCAN on insulators without moments, the highest optical frequency at Γ, without any longitudinal shift, was typically 1.3% from the measured one (91 crystals) and the entropy at 298 K 1.2% (62), with nine in ten within about 6 and 4%, but one soft polar mode was 30% too low."}, "notes": ["The force constants are from frozen waves at 8 distinct wavevectors, on a superlattice that is at least 7 Å across.", "The LO–TO splitting is from Born charges and ε∞ found by perturbation theory with r²SCAN.", "The optical frequencies at Γ are without the shift of the longitudinal modes.", "The sums over the modes are given whether or not the crystal survives to each temperature, and leave out anharmonicity and thermal expansion.", "An instability between the calculated wavevectors could be missed, as could a weak one to a uniform strain.", "The Debye temperature is that of a Debye spectrum with the same mean frequency, and can lie far from the usual one, which rests on the sound waves.", "The dispersion's lines are in the reciprocal axes of the conventional cell, and run from Γ up to the wave that doubles the primitive cell. A point with * is interpolated, which is least sure for the lowest branches, and can make a real mode imaginary. At ζ = 0 the longitudinal modes have their shift for that direction. On a superlattice under 10 Å across, a low mode with * can be off by half or more, as one was in our test of HfVGe.", "Wavevectors q are in the reciprocal axes of the conventional cell.", "The values leave out spin–orbit coupling.", "The remaining notes are on the crystal's structure and ground state.", "With spin–orbit coupling a gap in r²SCAN+rVV10 is usually too narrow, so it needn't be nearer the real one than the gap without."], "caution": "Some of these results are doubtful; see the notes after them.", "structure": {"cell": {"a": 3.722, "b": 6.443, "c": 12.455}, "sites": [["Hf", "2a", 0, 0.0803, 0], ["Hf", "2a", 0, 0.4147, 0.499], ["Se", "2a", 0, 0.4162, 0.1248], ["Se", "2a", 0, 0.7489, 0.8717], ["Se", "2a", 0, 0.7501, 0.3727], ["S", "2a", 0, 0.0838, 0.6103]], "relaxed_in": "r²SCAN+rVV10", "starting_structure": "a calculated one from the Open Quantum Materials Database"}, "values": {"has_imaginary_modes": false, "highest_frequency_cm-1": 301, "optical_frequencies_at_gamma_cm-1": [17, 17, 39, 56, 56, 75, 75, 110, 111, 112, 113, 124, 126, 129, 130, 151, 153, 161, 162, 178, 181, 190, 190, 210, 210, 222, 230, 233, 233, 271, 271, 296, 300], "highest_longitudinal_frequency_at_gamma_cm-1": 301, "frequencies_at_zone_boundary_cm-1": {"q = (0, 0, 1/2)": [12, 12, 12, 12, 27, 27, 56, 56, 75, 75, 110, 110, 112, 112, 126, 126, 130, 130, 152, 152, 161, 161, 180, 180, 190, 190, 210, 210, 229, 229, 233, 233, 271, 271, 300, 300], "q = (0, 1/2, 0)": [36, 40, 42, 46, 55, 56, 58, 58, 94, 94, 97, 98, 121, 122, 128, 129, 150, 152, 166, 166, 177, 178, 193, 197, 198, 203, 204, 207, 212, 217, 233, 234, 288, 291, 293, 296], "q = (0, 1/2, 1/2)": [40, 40, 42, 42, 55, 55, 58, 58, 95, 95, 97, 97, 122, 122, 128, 128, 151, 151, 166, 166, 177, 177, 195, 195, 200, 200, 207, 207, 215, 215, 233, 233, 289, 289, 295, 295], "q = (1/2, 0, 1/2)": [54, 54, 55, 55, 94, 94, 97, 97, 119, 119, 126, 126, 154, 154, 157, 157, 159, 159, 170, 170, 175, 175, 188, 188, 193, 193, 194, 194, 207, 207, 264, 264, 286, 286, 287, 287], "q = (1/2, 0, 0)": [54, 54, 54, 54, 94, 94, 97, 97, 119, 119, 126, 126, 154, 154, 157, 157, 159, 159, 170, 170, 175, 175, 189, 189, 193, 193, 195, 195, 207, 207, 264, 264, 286, 286, 287, 287], "q = (1/2, 1/2, 0)": [56, 56, 57, 57, 74, 74, 75, 75, 121, 121, 128, 128, 129, 129, 136, 136, 154, 154, 170, 170, 175, 175, 184, 184, 186, 186, 199, 199, 216, 216, 257, 257, 285, 285, 287, 287], "q = (1/2, 1/2, 1/2)": [56, 56, 57, 57, 74, 74, 75, 75, 121, 121, 128, 128, 129, 129, 136, 136, 154, 154, 171, 171, 175, 175, 184, 184, 186, 186, 199, 199, 216, 216, 257, 257, 285, 285, 287, 287]}, "dispersion_cm-1": {"(ζ, 0, 0)": {"ζ = 0": [0, 0, 0, 17, 17, 39, 56, 56, 75, 75, 111, 112, 113, 124, 126, 129, 130, 151, 153, 161, 162, 178, 181, 185, 190, 190, 210, 210, 222, 230, 233, 270, 271, 271, 296, 300], "ζ = 1/4*": [44, 54, 54, 54, 56, 57, 102, 103, 105, 105, 120, 122, 131, 132, 153, 153, 155, 156, 163, 164, 177, 178, 179, 181, 194, 197, 199, 203, 209, 210, 266, 266, 271, 279, 290, 290], "ζ = 1/2": [54, 54, 55, 55, 94, 94, 97, 97, 119, 119, 126, 126, 154, 154, 157, 157, 159, 159, 170, 170, 175, 175, 188, 188, 193, 193, 194, 194, 207, 207, 264, 264, 286, 286, 287, 287]}, "(0, ζ, 0)": {"ζ = 0": [0, 0, 0, 17, 17, 39, 56, 57, 75, 75, 110, 111, 113, 124, 126, 129, 130, 151, 153, 159, 161, 178, 181, 187, 190, 205, 210, 210, 222, 230, 233, 233, 271, 294, 296, 300], "ζ = 1/4*": [19, 32, 36, 41, 50, 52, 55, 57, 70, 71, 115, 116, 116, 122, 129, 130, 151, 153, 157, 164, 170, 180, 182, 188, 192, 205, 209, 210, 217, 223, 233, 233, 280, 294, 295, 298], "ζ = 1/2": [36, 40, 42, 46, 55, 56, 58, 58, 94, 94, 97, 98, 121, 122, 128, 129, 150, 152, 166, 166, 177, 178, 193, 197, 198, 203, 204, 207, 212, 217, 233, 234, 288, 291, 293, 296]}, "(0, 0, ζ)": {"ζ = 0": [0, 0, 0, 17, 17, 39, 56, 56, 75, 75, 110, 111, 112, 113, 125, 126, 129, 130, 151, 153, 161, 162, 178, 181, 190, 190, 210, 210, 228, 230, 233, 233, 271, 271, 300, 301], "ζ = 1/4*": [7, 7, 15, 16, 16, 36, 56, 56, 75, 75, 110, 111, 112, 113, 125, 126, 129, 130, 152, 153, 161, 162, 179, 181, 190, 190, 210, 210, 228, 229, 233, 233, 271, 271, 300, 301], "ζ = 1/2": [12, 12, 12, 12, 27, 27, 56, 56, 75, 75, 110, 110, 112, 112, 126, 126, 130, 130, 152, 152, 161, 161, 180, 180, 190, 190, 210, 210, 229, 229, 233, 233, 271, 271, 300, 300]}}, "density_of_states": {"bin_width_cm-1": 20, "percent_of_modes": [0, 2, 12, 5, 4, 6, 11, 11, 10, 14, 8, 1, 2, 6, 8, 0]}, "mean_frequency_cm-1": 158, "mean_frequency_by_element_cm-1": {"Hf": 109, "Se": 158, "S": 259}, "debye_temperature_of_the_mean_frequency_K": 304, "widest_gap_cm-1": 0, "zero_point_energy_meV_per_atom": 29.4, "vibrational_free_energy_meV_per_atom": {"50 K": 29, "100 K": 24, "200 K": 3, "298 K": -29, "600 K": -170, "1000 K": -417}, "vibrational_entropy_J_per_K_mol_atoms": {"50 K": 4.7, "100 K": 13.1, "200 K": 26.6, "298 K": 35.8, "600 K": 52.7, "1000 K": 65.3}, "isochoric_heat_capacity_J_per_K_mol_atoms": {"50 K": 8.0, "100 K": 16.3, "200 K": 22.1, "298 K": 23.6, "600 K": 24.6, "1000 K": 24.8}, "isochoric_specific_heat_at_298_K_J_per_g_K": 0.226, "mean_on_site_force_constant_N_per_m": {"Hf": 166, "Se": 125, "S": 132}, "rms_displacement_along_one_axis_at_298_K_Å": {"Hf": 0.094, "Se": 0.089, "S": 0.089}, "rms_displacement_along_one_axis_at_0_K_Å": {"Hf": 0.035, "Se": 0.04, "S": 0.048}, "rms_displacement_by_axis_at_298_K_Å": {"Hf": {"a": 0.08, "b": 0.084, "c": 0.116}, "Se": {"a": 0.084, "b": 0.09, "c": 0.092}, "S": {"a": 0.083, "b": 0.089, "c": 0.096}}}, "ground_state": {"method": "r²SCAN+rVV10", "program": "dft", "energy_above_hull_meV_per_atom": 6, "magnetic_order": "none"}, "notes_on_the_results": {"notes": ["The zone's boundary is listed only where a wave doubles the cell. The softest mode there has 58% of its kinetic energy on Hf and 37% on Se, and moves the atoms mostly along b.", "The spectrum has no gap wider than 6 cm⁻¹.", "The displacements are rough, since they rest on long waves that slide layers, chains or molecules past one another.", "The remaining notes are on the crystal's structure and ground state.", "At its size, the gap in r²SCAN+rVV10 is typically 20 to 40% too narrow, by our tests, and can be under half the real one."]}, "run_times": {"this_property": ["r²SCAN+rVV10 single point, 97 runs: from 15 s (12 atoms, 192 k-points) to 3.0 min (24 atoms, 96 k-points) on 16 vCPUs, summing to 1.9 h.", "r²SCAN DFPT permittivity and Born charges with their ground state (12 atoms, 80 k-points, 336-point k-mesh for the density and further k-points of its own for the field's response): 4.7 min on 16 vCPUs (Intel Xeon).", "phonopy, phonon spectrum and thermal properties from given force constants (12 atoms): 4 s on 4 vCPUs (AMD EPYC).", "phonopy, phonon density of states from given force constants (12 atoms): 3 s on 4 vCPUs (AMD EPYC).", "phonopy, phonon dispersion from given force constants (12 atoms): 2 s on 4 vCPUs (AMD EPYC).", "Together these used 31 vCPU-hours."]}}